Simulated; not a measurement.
{"formula": "AuTl2", "space_group": "I4/mcm", "property": "optical response and colour of a metal", "method": {"name": "r²SCAN", "program": "dft", "known_error": "In our tests on 21 metals, its reflectance near 633 nm missed the measured one by 4 percentage points in the median, but by 19 to 28 in copper, TiN and AuAl₂, and in an earlier test by 38 in VN."}, "notes": ["The spectrum is that of independent particles, without local fields or spin–orbit coupling. The free electrons' damping isn't calculated, but taken as 0.1 eV. The transitions between bands are smeared by 0.1 eV, and their lifetimes, which would smooth peaks and dips, are left out.", "A reflectance is a flat surface's at normal incidence, and the colour is that of its mirror reflection in daylight. They and ε are means over polarisations. The film is free-standing and has that mean ε, and the sunlight is AM1.5G. The sphere is far smaller than the wavelength, and a value for a range is a mean over photon energy.", "r²SCAN puts the filled d bands of Au too high, so any transitions from them begin too low, in a true metal by some tenths of an eV.", "The lowest plasmon is taken as the first energy at which ε₁ rises through zero with an ε₂ under 2, or under 5 if that zero is sharp. The strongest peak of energy loss can lie far higher. Over 8 eV ε₁ often grazes zero, so the plasmon can be many eV wide, and another zero could have counted. Its energy hasn't been tested against measurement."], "structure": {"cell": {"a": 7.345, "c": 5.691}, "sites": [["Au", "4a", 0, 0, 0.25], ["Tl", "8h", 0.1549, 0.6549, 0]], "relaxed_in": "r²SCAN", "starting_structure": "a calculated one from the Materials Project"}, "values": {"unscreened_plasma_energy_of_free_electrons_eV": 5.26, "least_unscreened_plasma_energy_over_polarisations_eV": 4.6, "polarisation_of_plasmon_and_onset": "across c", "lowest_plasmon_eV": 9.99, "interband_onset_eV": null, "reflectance_percent": {"450 nm": 69, "550 nm": 67, "633 nm": 67, "650 nm": 67}, "permittivity_at_633_nm": {"ε1": -11, "ε2": 22}, "interband_ε2": {"0.5 eV": 76, "0.75 eV": 66, "1 eV": 58, "1.25 eV": 46, "1.5 eV": 27, "2 eV": 22, "3 eV": 9.5, "5 eV": 4.0}, "plasmonic_quality_−ε1/ε2_at_633_nm": 0.51, "colour_CIELAB": {"L*": 85, "a*": 1, "b*": -1, "C*": 1}, "sunlight_absorbed_by_an_opaque_piece_percent": 29, "daylight_through_a_10_nm_film_percent": 20, "width_of_hyperbolic_range_eV": 0.0, "absorption_of_a_small_sphere_in_water_um2_per_um3": {"400 to 700 nm": 14, "700 to 1350 nm": 3.3}, "mean_interband_ε2_from_800_to_2500_nm": 54}, "ground_state": {"method": "r²SCAN", "program": "dft", "energy_above_hull_meV_per_atom": 21, "magnetic_order": "none"}, "notes_on_the_results": {"notes": ["The free electrons' plasma energy is 5.26 eV (5.6 across c and 4.6 along c). The plasmon is given for light polarised across c, where the crystal conducts best. With the transitions between bands, the lowest plasmon lies at 9.99 eV, where that polarisation's ε₁ rises through zero and ε₂, with the free electrons' part, is 1.2.", "For light polarised across c, the ε₂ of the transitions between bands is already over 1 at 0.3 eV, the lowest energy that is looked at, so no onset is given. A clear window, in which it stays under 1 just above the plasmon, is looked for only where the plasmon lies under 5 eV.", "At 633 nm, depending on the polarisation, it reflects 66% across c and 68% along c, a contrast of 2 points.", "The absorption of a small sphere of it in water has no strong, clear peak between 0.5 and 5 eV, but rises to 132 μm² per μm³ by 5 eV. The sphere's plasmon needs ε₁ near −3.5 and a small ε₂.", "The remaining notes are on the crystal's structure and ground state.", "The crystal lies 21 meV per atom above another structure of this formula, one built by analogy with a form of AuIn₂, in space group Fm-3m."]}, "run_times": {"this_property": ["r²SCAN single point with independent-particle optics (6 atoms, 360 k-points, 43 empty bands): 7.3 min on 4 vCPUs (AMD EPYC)."]}}